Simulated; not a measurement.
{"formula": "GeTe", "space_group": "R3m", "property": "point defect", "of": {"defect": "interstitial Pd"}, "method": {"name": "HSE06 supercell at one k-point, with the atoms relaxed from where r²SCAN+rVV10 left them after a search in PBEsol, and corrected for its size, with r²SCAN+rVV10's changes of energy in a larger supercell of 100 atoms", "program": "VASP 6.6.1, with our DFT code for the band gap and the permittivities, and pydefect 0.10.1 for the correction", "known_error": "Twelve levels of V to Ni in five semiconductors, none an oxide or halide, lay 0.2 eV too near the valence band on average and up to 0.75; those tests had no larger supercell, no relaxation in the hybrid and no 4d or 5d guest. This method failed a later check on impurities in Ge, which was that check's only host with a gap under 1 eV. It missed 9 of 19 measured levels, and we allowed at most a fifth. With each missed one put at a band edge, it was off by 31% of the gap on average, and a guess of mid-gap by 24%. That leaves out 11 more, which it hadn't settled or hadn't been run for."}, "notes": ["Charges from +4 to 0 were calculated, in a supercell of 50 atoms whose images lie 10.8 Å apart. There, at one mean-value k-point, away from Γ, VASP relaxed 14 defect structures with PBEsol, and then, with r²SCAN+rVV10, the best at each charge that the defect held. A relaxation stops, often at its first step in the second functional, once it is predicted to gain under 4 meV more in the first or 8 meV in the second, and that gain is counted. One that runs out of steps may have up to 50 meV left. The size correction (after Kumagai and Oba) uses a static permittivity of 39 to 104 by axis.", "Only its likeliest places were calculated, so a lower one may have been missed. Only the nearest neighbours are listed, so longer bonds may be left out.", "The remaining notes are on the crystal's structure and ground state.", "A real form can lie above another if it is made at high pressure or temperature. DFT can also misrank two forms, as r²SCAN puts rutile above anatase, and hcp Co above bcc.", "Without spin–orbit coupling, a narrow gap in r²SCAN+rVV10 of a compound of Sb, Te, Hg or Tl can be too wide as well as too narrow."], "caution": "Some of these results are doubtful; see the notes after them.", "structure": {"cell": {"a": 4.172, "c": 10.81}, "sites": [["Ge", "3a", 0, 0, 0], ["Te", "3a", 0, 0, 0.4677]], "relaxed_in": "r²SCAN+rVV10", "starting_structure": "a calculated one from the Materials Project"}, "values": {"host_band_gap_eV": 0.73, "stable_charges": [0], "further_charges_may_be_stable": true, "transition_levels": []}, "ground_state": {"method": "r²SCAN+rVV10", "program": "our DFT code", "energy_above_hull_meV_per_atom": 24, "magnetic_order": "none"}, "notes_on_the_results": {"notes": ["VASP then relaxed the perfect cell and five of the defect's structures in HSE06, on the same lattice but without dispersion forces. The perfect cell's atoms moved by up to 0.01 Å, which gained 0.02 eV, and the defect's structures were given the same moves beforehand. The valence-band top is the perfect cell's highest level, moved by r²SCAN's step from its k-point to the true top, and the gap of 0.7 eV is HSE06's by our DFT code. These values leave out spin–orbit coupling, which narrows the ground state's gap by 0.08 eV.", "With r²SCAN+rVV10, VASP also relaxed the states that are stable or nearly so in a larger supercell, of 100 atoms whose images lie 14.0 Å apart, and corrected them likewise. That changed their energies by +0.07 eV at +1 and +0.06 eV at 0. HSE06 wasn't run in that cell, and its energies at those charges are given the same changes.", "The defect is neutral at every Fermi level, with no level found in the gap. No positive state was found to be stable in the gap (though the crossing (+1/0) lies only 0.23 eV inside the valence band). No negative state was found to be stable in the gap.", "Counting from the valence-band top, the study from r²SCAN+rVV10's energies, in the same gap, has no level in the gap.", "At a charge of 0, it has 3 Ge at 2.51 to 2.79 Å and 4 Te at 2.67 to 2.86 Å.", "The defect's own relaxation in HSE06 gained 0.01 eV at +4, 0.02 eV at +3, 0.01 eV at +2, 0.01 eV at +1 and 0.01 eV at 0.", "Where Pd has a partly filled d or f shell, its levels are less sure, since its starting structures and spins come from semilocal functionals, and a hybrid too can misplace such a shell. No run was made at a negative charge, since the search stops where PBEsol shows no level of the defect's own for more electrons, so such a state isn't ruled out.", "The functionals r²SCAN+rVV10, HSE06 and DD-RSH-CAM agree that this defect stays neutral, with no donor or acceptor level. Further charges may be stable in each. These results aren't independent: each hybrid starts from r²SCAN+rVV10's structures and spins and tries no other charge, and r²SCAN+rVV10 takes HSE06's band edges.", "Across a series of dopants between the atoms in this crystal, r²SCAN+rVV10 and HSE06 agree on the trend of the levels that both give as values. Among 9 dopants, 19 pairs of those levels have the same charges and lie at least 5% of the gap apart in some functional, and both put 19 of these pairs in the same order. That leaves out any level that one of them doesn't settle, on which they may agree less. On whether a dopant can turn positive, negative, both or neither anywhere in the gap, they agree for 14 of the 17 whose stable charges both give. DD-RSH-CAM has too few of those levels to be compared.", "The remaining notes are on the crystal's structure and ground state.", "The crystal lies 24 meV per atom above another structure of this formula, one from Alexandria in space group R-3m, whose strongest bonds, judged by their lengths, form layers."]}, "run_times": {"this_property": ["Our DFT code, r²SCAN single point, 2 runs (2 atoms): 4 s (9×9×9 k-mesh) and 7 s (196 k-points) on 4 vCPUs (Intel Xeon).", "Our DFT code, r²SCAN single point with band energies, 4 runs (2 atoms): from 4 s (432 k-points, bands at 45 k-points) to 12 s (432 k-points, bands at 249 k-points) on 4 vCPUs, summing to 24 s.", "Our DFT code, HSE06 single point with band energies (2 atoms, 7×7×7 k-mesh, bands at 8 k-points): 24 s on 16 vCPUs (AMD EPYC).", "Our DFT code, r²SCAN DFPT Γ-point phonons, permittivity and Born charges with their ground state (2 atoms, 9×9×9 k-mesh, 18×18×18 k-mesh for the density and further k-points of its own for the field's response): 2.0 min on 4 vCPUs (AMD EPYC).", "pydefect, finite-size charge corrections, 23 runs: 2 to 3 s each on 4 vCPUs, summing to 50 s.", "Its runs, timed or not, include those on the perfect crystal, and the semilocal search for the defect's structures."]}}